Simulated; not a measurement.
{"formula": "C28H20N6", "space_group": "P-1", "property": "relaxed structure and formation energy", "method": {"name": "r²SCAN+rVV10", "program": "dft", "known_error": "On molecular and organic crystals with hydrogen in our tests, none with a Hubbard U, it put 14 formation energies 0.1 eV per atom below their measured enthalpies, and made volumes 5% too small, on average. Its competing phases and elements may have used any of our builds. Put on one zero, their energies agreed within 0.13 meV per atom in nine of ten, but about one magnetic run in fifty ended in another state."}, "notes": ["The hull is built from a list of measured and predicted phases of these elements, in the same method. Most of those were relaxed by a learned potential and then loosely by DFT, which in a few left the potential's cell as it was.", "The formation energy leaves out zero-point energy, which matters with so much hydrogen.", "The cohesive energy is relative to free atoms, and not to free molecules.", "An organic compound can lie far above the hull and still keep, since its bonds change only over high barriers.", "The groups are judged by their atoms' distances, and leave out bonds to metals.", "A label such as C1 counts that element's sites, in the structure's order.", "The formation energy is relative to graphite, H₂ molecules and N₂ molecules.", "Our list of phases has no other structure of this formula, so none was compared."], "caution": "Some of these results are doubtful; see the notes after them.", "structure": {"cell": {"a": 6.949, "b": 8.143, "c": 10.347, "alpha": 79.99, "beta": 77.73, "gamma": 71.41}, "sites": [["C", "2i", 0.0751, 0.2462, 0.1172], ["C", "2i", 0.0736, 0.4083, 0.1474], ["C", "2i", 0.0888, 0.136, 0.4766], ["C", "2i", 0.0968, 0.4918, 0.7736], ["C", "2i", 0.0965, 0.8129, 0.8299], ["C", "2i", 0.1141, 0.8356, 0.4586], ["C", "2i", 0.1806, 0.274, 0.4535], ["C", "2i", 0.2027, 0.9715, 0.4344], ["C", "2i", 0.2579, 0.1394, 0.0318], ["C", "2i", 0.2616, 0.626, 0.1368], ["C", "2i", 0.2634, 0.4672, 0.0913], ["C", "2i", 0.2676, 0.5516, 0.723], ["C", "2i", 0.2664, 0.7131, 0.7507], ["C", "2i", 0.4093, 0.9446, 0.3676], ["H", "2i", 0.0968, 0.3667, 0.7506], ["H", "2i", 0.0951, 0.9398, 0.8497], ["H", "2i", 0.201, 0.7092, 0.4268], ["H", "2i", 0.2283, 0.0246, 0.0103], ["H", "2i", 0.2848, 0.4864, -0.0179], ["H", "2i", 0.3019, 0.2139, 0.9378], ["H", "2i", 0.3923, 0.0932, 0.082], ["H", "2i", 0.3995, 0.4734, 0.6613], ["H", "2i", 0.3964, 0.7627, 0.709], ["H", "2i", 0.4016, 0.3654, 0.117], ["N", "2i", 0.2562, 0.3852, 0.4359], ["N", "2i", 0.2632, 0.7514, 0.1737], ["N", "2i", 0.4222, 0.0744, 0.6855]], "relaxed_in": "r²SCAN+rVV10", "before_relaxation": {"source": "a measured one from the Crystallography Open Database", "space_group": "P-1", "cell": {"a": 7.206, "b": 8.387, "c": 10.78, "alpha": 79.12, "beta": 76.6, "gamma": 70.76}, "sites": [["C", "2i", 0.0691, 0.2446, 0.1203], ["C", "2i", 0.0715, 0.3985, 0.1492], ["C", "2i", 0.0862, 0.1303, 0.4799], ["C", "2i", 0.0912, 0.5041, 0.7732], ["C", "2i", 0.1, 0.8082, 0.8265], ["C", "2i", 0.1082, 0.8447, 0.4539], ["C", "2i", 0.1772, 0.2658, 0.4593], ["C", "2i", 0.1943, 0.975, 0.4332], ["C", "2i", 0.2417, 0.1373, 0.0347], ["C", "2i", 0.2543, 0.6101, 0.1374], ["C", "2i", 0.257, 0.4559, 0.0936], ["C", "2i", 0.258, 0.5585, 0.723], ["C", "2i", 0.2612, 0.7105, 0.7494], ["C", "2i", 0.3971, 0.9499, 0.3647], ["H", "2i", 0.092, 0.398, 0.751], ["H", "2i", 0.101, 0.91, 0.845], ["H", "2i", 0.177, 0.741, 0.4219], ["H", "2i", 0.221, 0.034, 0.026], ["H", "2i", 0.277, 0.477, 0.002], ["H", "2i", 0.278, 0.196, 0.952], ["H", "2i", 0.365, 0.107, 0.071], ["H", "2i", 0.37, 0.488, 0.671], ["H", "2i", 0.376, 0.754, 0.716], ["H", "2i", 0.379, 0.361, 0.115], ["N", "2i", 0.2489, 0.372, 0.4424], ["N", "2i", 0.2564, 0.7292, 0.1713], ["N", "2i", 0.4433, 0.067, 0.6882]]}}, "values": {"formation_energy_eV_per_atom": 0.098, "energy_above_hull_meV_per_atom": 272, "cohesive_energy_eV_per_atom": 5.3, "band_gap_eV": 1.82, "gap_is_direct": false, "least_direct_gap_eV": 1.94, "density_g_per_cm3": 1.36, "volume_Å3_per_atom": 9.98, "magnetic_order": "none", "covalent_groups_of_non_metals_per_formula_unit": {"C9H9N": 2, "C10H2N4": 1}, "dimensions_of_bonding": 0, "is_polar": false, "nearest_neighbours_Å": {"C–H": 1.08, "C–N": 1.15, "C–C": 1.39}, "neighbours": {"C1 and C2": "3 C at 1.39 to 1.51 Å", "C3 and C8": "3 C at 1.39 to 1.42 Å", "C4, C5, C6, C12 and C13": "1 H at 1.08 to 1.09 Å and 2 C at 1.39 to 1.40 Å (C–C–C 119 to 121°)", "C7, C10 and C14": "1 N at 1.15 to 1.16 Å and 1 C at 1.42 to 1.45 Å (N–C–C 178 to 179°)", "C9": "3 H at 1.09 Å and 1 C at 1.50 Å", "C11": "2 H at 1.10 Å (106° apart) and 2 C at 1.45 and 1.51 Å (C–C–C 115°)", "H1, H2, H3, H4, H5, H6, H7, H8, H9 and H10": "1 C at 1.08 to 1.10 Å", "N1, N2 and N3": "1 C at 1.15 to 1.16 Å"}, "lowest_mixture_of_other_formulas": [{"formula": "C", "share_of_atoms": 0.509}, {"formula": "NH3", "space_group": "P2_13", "share_of_atoms": 0.444, "formation_energy_eV_per_atom": -0.365, "structure_is_from": "the Materials Project"}, {"formula": "CH4", "space_group": "I-43m", "share_of_atoms": 0.046, "formation_energy_eV_per_atom": -0.258, "structure_is_from": "the Materials Project"}], "energy_above_that_mixture_meV_per_atom": 272}, "measured": ["Measured at 298 K: a = 7.206 Å, b = 8.387 Å, c = 10.780 Å, α = 79.12°, β = 76.60° and γ = 70.76° (Hosomi et al., Acta Crystallographica C, 1997; COD 2006873). The relaxed volume is 9.3% smaller. In the measured cell, the relaxed fractional coordinates put every atom but H within 0.22 Å of its measured place, and every H within 0.27 Å. A measured place of H is often rough, above all where it was found with X-rays, which hardly see H and put it too near the atom that it is bonded to."], "notes_on_the_results": {"notes": ["DFT reaches this structure both by itself and after a learned potential has taken the relaxation's first steps. No distortion of lower symmetry was looked for, except any that an order of spins or orbitals brings, so the crystal may be unstable against one.", "Its volume ends 9% smaller than in the measured structure from which it began. The calculation leaves out thermal and zero-point expansion.", "The strongest bonds, judged by their lengths, form separate C₉H₉N and C₁₀H₂N₄ groups, and the shortest contact between those is H–H at 2.36 Å. That joins two of one kind of part, and not parts of different kinds. Between atoms other than H it is C–N at 3.03 Å.", "No moments survive from a start with parallel spins.", "The band gap is indirect, from the zone-boundary point k = (0, 0, 0.5) to the zone-boundary point k = (0.5, 0.5, 0). The least direct gap lies at the zone-boundary point k = (0.5, 0.5, 0). Here k is in the reciprocal axes of the conventional cell.", "In our tests on crystals of molecules, so narrow a gap in r²SCAN+rVV10 was typically 25 to 40% narrower than HSE06's, which may itself be too narrow."]}, "run_times": {"relaxation_and_ground_state": ["The learned potential PET-MAD, first guess at the structure, which DFT may not use (54 atoms): 27 s on 4 vCPUs (Intel Xeon).", "r²SCAN+rVV10 single point, 2 runs (54 atoms, 18 k-points, spin-polarised): 10 to 11 s each on 16 vCPUs (AMD EPYC).", "r²SCAN+rVV10 relaxation, 5 runs (54 atoms): from 10 s (18 k-points, 2 steps) to 32 s (18 k-points, 13 steps) on 16 vCPUs (AMD EPYC), summing to 1.7 min.", "r²SCAN+rVV10 single point with band energies, 2 runs (54 atoms, 18 k-points): 13 s (bands at 54 k-points) and 13 s (bands at 29 k-points) on 16 vCPUs (AMD EPYC).", "Together these used 41 vCPU-minutes."]}}